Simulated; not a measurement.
{"formula": "NiH2P2O6·6H2O", "space_group": "P2_1/c", "property": "relaxed structure and formation energy", "method": {"name": "r²SCAN+U+rVV10 (U = 2.4 eV on Ni)", "program": "dft", "known_error": "On molecular and organic crystals with hydrogen in our tests, none with a Hubbard U, it put 14 formation energies 0.1 eV per atom below their measured enthalpies, and made volumes 5% too small, on average. Its competing phases and elements may have used any of our builds. Put on one zero, their energies agreed within 0.13 meV per atom in nine of ten, but about one magnetic run in fifty ended in another state."}, "notes": ["The hull is built from a list of measured and predicted phases of these elements, in the same method. Most of those were relaxed by a learned potential and then loosely by DFT, which in a few left the potential's cell as it was.", "The energies of the metals with a U, and of O₂, F₂ and Cl₂, each have a shift that is fitted to measured formation enthalpies.", "The formation energy leaves out zero-point energy, which matters with so much hydrogen.", "A label such as H1 counts that element's sites, in the structure's order.", "The formation energy is relative to Ni's fitted energy, H₂ molecules, black P (measured enthalpies usually start from red P or else from white P, which lies higher) and O₂'s fitted energy.", "Our list of phases has no other structure of this formula, so none was compared.", "In our tests on oxides of divalent Mn or Ni, the gap in r²SCAN with a U was mostly too narrow, by up to 1.8 eV.", "r²SCAN+U+rVV10 can choose the wrong magnetic order, or give one to a crystal that really has none."], "caution": "Some of these results are doubtful; see the notes after them.", "values": {"formation_energy_eV_per_atom": -1.348, "energy_above_hull_meV_per_atom": 29, "band_gap_eV": 5.08, "gap_is_direct": false, "least_direct_gap_eV": 5.31, "density_g_per_cm3": 2.16, "volume_Å3_per_atom": 8.68, "magnetic_order": "ferromagnetic", "kind_of_order_is_decided_in_this_method": false, "net_moment_μB_per_formula_unit": 2.0, "dimensions_of_bonding": 0, "is_polar": false, "nearest_neighbours_Å": {"H–O": 0.97, "P–O": 1.51, "Ni–O": 2.03}, "neighbours": {"Ni": "6 O (2 at 2.03, 2 at 2.05 and 2 at 2.10 Å) [NiO₆ octahedron, angles 84 to 96°]", "H1 and H6": "1 O at 0.98 to 1.01 Å, facing 1 O at 1.55 to 1.68 Å (O–H···O 168°)", "H2, H3, H4, H5 and H7": "1 O at 0.97 to 0.98 Å, facing 1 O at 1.75 to 1.92 Å (O–H···O 162 to 172°)", "P": "3 O (1 at 1.51, 1 at 1.52 and 1 at 1.58 Å) and 1 P at 2.19 Å", "O1, O2 and O3": "2 H at 0.97 to 0.98 Å (104 to 109° apart) and 1 Ni at 2.03 to 2.10 Å", "O4 and O6": "1 P at 1.51 to 1.52 Å", "O5": "1 H at 1.01 Å and 1 P at 1.58 Å"}, "lowest_mixture_of_other_formulas": [{"formula": "Ni(H2PO4)2·2H2O", "space_group": "P2_1/c", "share_of_atoms": 0.724, "formation_energy_eV_per_atom": -1.591, "structure_is_from": "the Materials Project"}, {"formula": "H2O", "space_group": "R-3", "share_of_atoms": 0.207, "formation_energy_eV_per_atom": -1.085, "structure_is_from": "the Materials Project"}, {"formula": "H2", "share_of_atoms": 0.069}], "energy_above_that_mixture_meV_per_atom": 29}, "measured": ["Measured at 223 K: a = 9.303 Å, b = 5.889 Å, c = 12.748 Å and β = 130.41° (Gjikaj et al., Acta Crystallographica E, 2013; COD 2238943). The relaxed volume is 5.3% smaller. In the measured cell, the relaxed fractional coordinates put every atom but H within 0.17 Å of its measured place, and every H within 0.23 Å. A measured place of H is often rough, above all where it was found with X-rays, which hardly see H and put it too near the atom that it is bonded to.", "Measured: volume 9.17 Å³/atom (223 K, diffraction)."], "structure": {"cell": {"a": 9.088, "b": 5.817, "c": 12.331, "beta": 129.45}, "sites": [["Ni", "2a", 0, 0, 0], ["H", "4e", 0.102, 0.1619, 0.8589], ["H", "4e", 0.1226, 0.6938, 0.7344], ["H", "4e", 0.1741, 0.2231, 0.7059], ["H", "4e", 0.2034, 0.1314, 0.6022], ["H", "4e", 0.3022, 0.7352, 0.0886], ["H", "4e", 0.3513, 0.5443, 0.3922], ["H", "4e", 0.3846, 0.5645, 0.6943], ["P", "4e", 0.4564, 0.145, 0.5301], ["O", "4e", 0.0148, 0.597, 0.6645], ["O", "4e", 0.1072, 0.194, 0.6067], ["O", "4e", 0.2804, 0.6029, 0.5963], ["O", "4e", 0.3137, 0.2127, 0.8996], ["O", "4e", 0.3553, 0.7085, 0.3664], ["O", "4e", 0.3966, 0.0491, 0.6105]], "relaxed_in": "r²SCAN+U+rVV10 (U = 2.4 eV on Ni)", "before_relaxation": {"source": "a measured one from the Crystallography Open Database", "space_group": "P2_1/c", "cell": {"a": 9.303, "b": 5.889, "c": 12.748, "beta": 130.41}, "sites": [["Ni", "2a", 0, 0, 0], ["H", "4e", 0.09, 0.164, 0.87], ["H", "4e", 0.099, 0.681, 0.719], ["H", "4e", 0.175, 0.223, 0.696], ["H", "4e", 0.2, 0.154, 0.607], ["H", "4e", 0.285, 0.75, 0.081], ["H", "4e", 0.353, 0.564, 0.395], ["H", "4e", 0.365, 0.584, 0.678], ["P", "4e", 0.4615, 0.1461, 0.5301], ["O", "4e", 0.0074, 0.6071, 0.6542], ["O", "4e", 0.1271, 0.2088, 0.6139], ["O", "4e", 0.2712, 0.623, 0.5966], ["O", "4e", 0.3173, 0.2128, 0.9029], ["O", "4e", 0.3481, 0.7147, 0.3721], ["O", "4e", 0.4081, 0.0589, 0.6118]]}}, "notes_on_the_results": {"notes": ["DFT reaches this structure both by itself and after a learned potential has taken the relaxation's first steps. No distortion of lower symmetry was looked for, except any that an order of spins or orbitals brings, so the crystal may be unstable against one.", "The lowest orders that were compared lie within 1 meV per magnetic atom of each other, so in this method the crystal would order only below about 10 K, if at all, unless other pairs of spins couple more strongly.", "Its volume ends 5% smaller than in the measured structure from which it began. The calculation leaves out thermal and zero-point expansion.", "The strongest bonds, judged by their lengths, form separate NiO₆H₁₂ and H₂P₂O₆ groups, and the shortest contact between those is H–O at 1.55 Å. That joins two of one kind of part, and not parts of different kinds. Between atoms other than H it is O–O at 2.55 Å.", "The relaxed crystal is itself among the listed phases, one from the Materials Project, and the Materials Project or the COD lists a sample in its space group.", "The magnetic order is undecided, since the lowest states are too close to rank with confidence.", "Occupations of the d shells' natural orbitals, out of 1 for each spin, with U = 2.4 eV on Ni: Ni, majority 1.00 × 5 and minority 1.00 × 3, 0.13, 0.11.", "The band gap runs from the top of the valence bands at the zone-boundary point k = (0.5, 0.5, −0.5) in the majority spin to the bottom of the conduction bands at the zone-boundary point k = (0.5, 0, 0) in the other. The least direct gap within one spin lies at the zone-boundary point k = (0.5, 0.5, −0.5). Here k is in the reciprocal axes of the conventional cell."]}, "run_times": {"relaxation_and_ground_state": ["The learned potential PET-OMat, first guess at the structure, which DFT may not use (58 atoms): 11 s on 4 vCPUs (Intel Xeon).", "r²SCAN+U+rVV10 single point, 11 runs: from 5 s (58 atoms, 24 k-points, light settings) to 60 s (116 atoms, 12 k-points, spin-polarised, light settings) on 16 vCPUs, summing to 3.5 min.", "r²SCAN+U+rVV10 relaxation, 6 runs (spin-polarised): from 15 s (58 atoms, 12 k-points, 9 steps) to 2.2 min (116 atoms, 40 k-points, 2 steps) on 16 vCPUs, summing to 4.6 min.", "r²SCAN+U+rVV10 single point with band energies, 3 runs (58 atoms, 80 k-points, spin-polarised): from 36 s (bands at 10 k-points) to 61 s (bands at 47 k-points) on 16 vCPUs (Intel Xeon), summing to 2.5 min.", "Together these used 2.9 vCPU-hours."]}}